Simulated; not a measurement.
{"formula": "HfZr2Ni9", "space_group": "P4/mmm", "property": "Bader charges", "method": {"name": "r²SCAN, with Bader's analysis of the density", "program": "our DFT code", "known_error": "In our tests on over 100 crystals, our DFT code's and VASP's mean charges of an element differed by 0.01 e in the median, and by about 0.3 e at most, in perchlorates, where our DFT code's match a calculation with all the electrons."}, "notes": ["A Bader charge is not an oxidation state: in a salt it's usually smaller, and in an alloy it also counts how the atoms share the space.", "Our own script averages the atoms' charges, and gives any maximum of the density on a bond between two like atoms of a non-metal or metalloid to those atoms.", "Electrons between the atoms, as in an electride, count as an atom's unless the density has a maximum there.", "The values leave out spin–orbit coupling."], "structure": {"cell": {"a": 3.708, "c": 11.138}, "sites": [["Hf", "1a", 0, 0, 0], ["Zr", "2g", 0, 0, 0.3328], ["Ni", "1c", 0.5, 0.5, 0], ["Ni", "2e", 0, 0.5, 0.5], ["Ni", "2h", 0.5, 0.5, 0.3327], ["Ni", "4i", 0, 0.5, 0.1656]], "relaxed_in": "r²SCAN", "starting_structure": "a calculated one from the Alexandria database"}, "values": {"mean_charges_e": {"Hf": 1.62, "Zr": 1.59, "Ni": -0.53}, "mean_basin_volumes_Å3": {"Hf": 12.0, "Zr": 12.0, "Ni": 13.0}}, "ground_state": {"method": "r²SCAN", "program": "our DFT code", "energy_above_hull_meV_per_atom": 44, "magnetic_order": "none"}, "notes_on_the_results": {"notes": ["The remaining notes are on the crystal's structure and ground state.", "Spin–orbit coupling takes the ground state's density of states at the Fermi level from 0.25 to 0.11 per eV per atom."]}, "run_times": {"this_property": ["Our DFT code, r²SCAN single point with Bader charges (12 atoms, 588 k-points): 64 s on 4 vCPUs (Intel Xeon)."]}}